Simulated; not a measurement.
{"formula": "EuSbF8", "space_group": "P2_1/m", "property": "relaxed structure and formation energy", "method": {"name": "r²SCAN", "program": "dft", "known_error": "On oxides and halides in our tests, it missed measured formation enthalpies by 0.07 eV per atom and volumes by 1% on average. Its competing phases and elements may have used any of our builds. Put on one zero, their energies agreed within 0.13 meV per atom in nine of ten, but about one magnetic run in fifty ended in another state."}, "notes": ["A learned potential took the relaxation's first steps, and DFT finished it. No distortion of lower symmetry was looked for, except any that an order of spins or orbitals brings, so the crystal may be unstable against one.", "The values with spin–orbit coupling rest on a further run, with no atom moved and the spins started along c. All the others leave it out.", "The hull is built from a list of measured and predicted phases of these elements, in the same method. Most of those were relaxed by a learned potential and then loosely by DFT, which in a few left the potential's cell as it was.", "A label such as F1 counts that element's sites, in the structure's order.", "Our list of phases has no other structure of this formula, so none was compared.", "r²SCAN puts Eu's filled 4f levels too high, which narrows the gap of a compound of divalent Eu or closes it, and its volume can be 5% too small. It also binds trivalent Eu too weakly, by about 0.6 eV for each Eu atom beyond its usual error, in our test against measurement.", "Beside the open 4f shell of trivalent Ce, Eu or Yb, the gap in r²SCAN usually opens at the 4f levels, and was 4 to 8 times too narrow in our tests on five oxides.", "r²SCAN can choose the wrong magnetic order, or give one to a crystal that really has none."], "caution": "Some of these results are doubtful; see the notes after them.", "structure": {"cell": {"a": 6.305, "b": 6.607, "c": 7.055, "beta": 105.84}, "sites": [["Eu", "2e", 0.0842, 0.25, 0.4233], ["Sb", "2e", 0.6961, 0.25, 0.8097], ["F", "2e", 0.4578, 0.25, 0.916], ["F", "2e", 0.5013, 0.25, 0.5514], ["F", "2e", 0.8861, 0.25, 0.0724], ["F", "2e", 0.9605, 0.25, 0.7276], ["F", "4f", 0.196, 0.5257, 0.6038], ["F", "4f", 0.279, 0.0362, 0.2065]], "relaxed_in": "r²SCAN", "before_relaxation": {"source": "a guess, made by putting other elements into another crystal's structure, and relaxing or resizing it with learned potentials", "space_group": "P2_1/m", "cell": {"a": 6.361, "b": 6.582, "c": 7.026, "beta": 106.23}, "sites": [["Eu", "2e", 0.0844, 0.25, 0.4238], ["Sb", "2e", 0.6988, 0.25, 0.8079], ["F", "2e", 0.4613, 0.25, 0.9138], ["F", "2e", 0.5039, 0.25, 0.548], ["F", "2e", 0.8852, 0.25, 0.0735], ["F", "2e", 0.9645, 0.25, 0.732], ["F", "4f", 0.1958, 0.5281, 0.6031], ["F", "4f", 0.2744, 0.0373, 0.2084]]}}, "values": {"formation_energy_eV_per_atom": -3.052, "energy_above_hull_meV_per_atom": 0, "cohesive_energy_eV_per_atom": 4.23, "band_gap_eV": 0.84, "gap_is_direct": true, "least_direct_gap_eV": 0.84, "density_g_per_cm3": 5.0, "volume_Å3_per_atom": 14.14, "magnetic_order": "ferromagnetic", "kind_of_order_is_decided_in_this_method": false, "net_moment_μB_per_formula_unit": 6.0, "formation_energy_with_spin_orbit_eV_per_atom": -3.055, "band_gap_with_spin_orbit_eV": 0.78, "dimensions_of_bonding": 3, "is_polar": false, "nearest_neighbours_Å": {"Sb–F": 1.85, "Eu–F": 2.22}, "neighbours": {"Eu": "9 F at 2.22 to 2.62 Å", "Sb": "6 F (1 at 1.85, 3 at 1.90 and 2 at 1.91 Å) [SbF₆ octahedron, angles 84 to 97°]", "F1": "1 Sb at 1.85 Å", "F2, F3, F4 and F6": "1 Sb at 1.90 to 1.91 Å and 1 Eu at 2.45 to 2.62 Å", "F5": "2 Eu at 2.22 and 2.27 Å (112° apart)"}, "shortest_distances_of_other_pairs_Å": {"Eu–Eu": 3.72}, "lowest_mixture_of_other_formulas": [{"formula": "SbF5", "space_group": "I4/m", "share_of_atoms": 0.6, "formation_energy_eV_per_atom": -2.399, "structure_is_by_analogy": true}, {"formula": "EuF3", "space_group": "P6_3cm", "share_of_atoms": 0.4, "formation_energy_eV_per_atom": -3.995, "structure_is_by_analogy": true}], "energy_above_that_mixture_meV_per_atom": -14}, "notes_on_the_results": {"notes": ["Through its 9 F, Eu shares edges with 2 Eu, and corners with 5 Sb. Through its 6 F, Sb shares corners with 5 Eu.", "The formation energy is relative to distorted bcc Eu (antiferromagnetic in r²SCAN), rhombohedral Sb and F₂ molecules.", "The EuF₃ in the mixture lies 3 meV per atom below a measured form, which is in space group Pnma (COD 1532444).", "The relaxed crystal is itself among the listed phases, one built by analogy with a form of SbAsF₈.", "Its Eu has a moment of about 6 μB, which marks it as trivalent, or nearly so. The real trivalent ion has no moment in its ground state, since its orbital moment, which is left out here, cancels its spin. r²SCAN also puts its one empty majority-spin 4f level at or just above the Fermi level, which closes any real gap or makes it far too narrow.", "The magnetic order is undecided, since the lowest states are too close to rank with confidence.", "The band gap is direct, at the zone-boundary point k = (0, 0, 0.5). Both edges of the gap belong to the majority spin. The valence bands are as high at the zone-boundary point k = (0.5, 0, 0), to within 0.01 eV. Here k is in the reciprocal axes of the conventional cell."]}, "run_times": {"relaxation_and_ground_state": ["The learned potential PET-OMat, first guess at the structure, which DFT may not use (20 atoms): 6 s on 4 vCPUs (Intel Xeon).", "r²SCAN single point (20 atoms, 36 k-points, spin-polarised): 29 s on 4 vCPUs (Intel Xeon).", "r²SCAN single point, 20 runs (spin-polarised): from 9 s (20 atoms, 72 k-points, light settings) to 37 s (40 atoms, 40 k-points, light settings) on 16 vCPUs, summing to 5.2 min.", "r²SCAN relaxation (20 atoms, 72 k-points, spin-polarised, 7 steps): 24 s on 16 vCPUs (Intel Xeon).", "r²SCAN single point with band energies, 3 runs (20 atoms, spin-polarised): from 15 s (40 k-points, bands at 18 k-points) to 55 s (144 k-points, bands at 150 k-points) on 16 vCPUs (Intel Xeon), summing to 1.8 min.", "r²SCAN+SOC single point with band energies (20 atoms, 40 k-points, bands at 18 k-points): 26 s on 16 vCPUs (Intel Xeon).", "Together these used 2.1 vCPU-hours."]}}